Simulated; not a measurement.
{"formula": "Ba3Y2O6", "space_group": "I4/mmm", "property": "surface energy and band edges", "of": {"face": "(0 0 1)", "termination": "O, with Ba at 0.37 Å beneath it as cut"}, "method": {"name": "r²SCAN on a slab, with HSE06 for the band edges that are marked so", "program": "dft", "known_error": "In our tests on ten faces, ionisation energies were on average 0.4 eV off in HSE06 and 0.8 in r²SCAN, and up to 1.1 and 1.7 too low (MgO), and seven faces' affinities 0.3 and 0.4 eV off on average, and up to 0.9 and 1.2; the surface energy is untested."}, "notes": ["The cut breaks 10.5 Ba–O (2.52 Å) bonds per nm², for the two new faces together.", "The slab is bare and stoichiometric. A learned potential (PET-OMat) chose its cut and starting positions, from which r²SCAN relaxed it, with its middle held. A reconstruction may have been missed.", "The remaining notes are on the crystal's structure and ground state.", "The gap in r²SCAN is typically 20 to 30% too narrow, by our tests."], "caution": "Some of these results are doubtful; see the notes after them.", "structure": {"cell": {"a": 4.374, "c": 21.475}, "sites": [["Ba", "2a", 0, 0, 0], ["Ba", "4e", 0, 0, 0.1828], ["Y", "4e", 0, 0, 0.3987], ["O", "4e", 0, 0, 0.3001], ["O", "8g", 0, 0.5, 0.0826]], "relaxed_in": "r²SCAN", "starting_structure": "a calculated one from the Materials Project", "slab": {"atoms": 44, "thickness_A": 21.5, "surface_cell": {"a": 4.37, "b": 8.75, "gamma": 90.0}}}, "values": {"surface_energy_J_per_m2": 0.73, "ionisation_energy_eV": 4.28, "electron_affinity_eV": 1.28, "ionisation_energy_hse06_eV": 4.99, "electron_affinity_hse06_eV": 1.0, "gap_at_face_eV": 3.0, "tensile_surface_stress_averaged_over_directions_N_per_m": 1.3, "outer_atoms_move_out_from_slab_middle_A": {"O": 0.01}}, "ground_state": {"method": "r²SCAN", "program": "dft", "energy_above_hull_meV_per_atom": 48, "magnetic_order": "none"}, "notes_on_the_results": {"notes": ["Relaxing doubles the face's cell.", "The surface energy isn't converged with thickness: a thinner slab gives 0.67 J/m².", "The remaining notes are on the crystal's structure and ground state.", "Learned potentials relaxed some other structures of this formula and put them higher, and DFT didn't calculate them, so one may still be lower."]}, "run_times": {"this_property": ["The learned potential PET-OMat, first guess at the structure, which DFT may not use (11 atoms): 8 s on 4 vCPUs (Intel Xeon).", "The learned potential PET-OMat, screening and relaxations of candidate slabs, 3 runs (at most 128 atoms): from 85 s (1 face) to 6.1 min (13 faces) on 16 vCPUs, summing to 10 min.", "r²SCAN relaxation in a fixed cell (33 atoms, 8 k-points, cell with vacuum, 6 steps): 46 s on 4 vCPUs (Intel Xeon 6975P-C).", "r²SCAN relaxation in a fixed cell, 4 runs (8 k-points, cell with vacuum): from 28 s (44 atoms, 6 steps) to 51 s (55 atoms, 8 steps) on 16 vCPUs (AMD EPYC), summing to 2.4 min.", "r²SCAN single point, 7 runs: from 7 s (11 atoms, 60 k-points) to 35 s (22 atoms, 15 k-points, cell with vacuum) on 4 vCPUs, summing to 2.6 min.", "r²SCAN single point, 4 runs (cell with vacuum): from 18 s (33 atoms, 10 k-points) to 30 s (44 atoms, 15 k-points) on 16 vCPUs (AMD EPYC), summing to 97 s.", "r²SCAN single point with band energies, 3 runs (cell with vacuum): from 53 s (55 atoms, 10 k-points, bands at 24 k-points) to 76 s (44 atoms, 15 k-points, bands at 35 k-points) on 16 vCPUs (AMD EPYC), summing to 3.1 min.", "r²SCAN single point with band energies, 2 runs (11 atoms, bands at 1 k-point): 7 s (64 k-points) and 7 s (49 k-points) on 4 vCPUs (AMD EPYC).", "HSE06 single point (11 atoms, 64 k-points): 8 s on 16 vCPUs (AMD EPYC).", "HSE06 single point, 3 runs (cell with vacuum): from 26 s (22 atoms, 6 k-points) to 51 s (33 atoms, 9 k-points) on 16 vCPUs (AMD EPYC), summing to 2.0 min.", "r²SCAN relaxation in a fixed cell (22 atoms, 8 k-points, cell with vacuum, 6 steps): 42 s on 4 vCPUs (Intel Xeon 6975P-C).", "r²SCAN single point (22 atoms, 45 k-points): 13 s on 4 vCPUs (Intel Xeon 6975P-C).", "Together these used 5.5 vCPU-hours.", "These runs were for 3 cuts of its faces together."]}}